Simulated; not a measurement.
{"series": "Binding of C₂H₄NO₂⁻, to give Pb(II) with n × glycinate, at a net charge of +2 − n", "what_changes": "the number of ligands, n", "about": "These values are gathered from the members' own records, and the series may have further members that aren't given here. A pair of members is compared in the methods that have both. The methods disagree on it if two put it in opposite orders, each by more than any stated margin, and it's otherwise too close to tell if one is within that margin. Signs are counted likewise. A percentage is null where the mean size is within the margin. Agreement between methods doesn't show that they're right.", "quantities": [{"quantity": "log₁₀ K of binding, with 12 outer waters", "methods_and_checks": ["Single points in def2-TZVPD and SMD water, with any CCSD(T) in a local approximation (DLPNO) and near its basis limit, on B3LYP-D4's structures and vibrations of the lowest forms that a learned potential proposed, at 25 °C. Any CCSD(T) has ωB97M-V's outer waters. All methods share their arrangements, which scatter by about 6 kJ/mol a solute, so small differences between members may be chance. Against 553 binding constants that were measured, or follow from measured constants, ωB97M-V's values with 12 outer waters were 2.5 powers of ten off on average (50% of their mean size), with a mean error of +1.8. The other methods' average misses were: PBE0-D3(BJ) 3.3, r²SCAN-D4 2.9, CCSD(T) 2.5 (on 131). Between like-charged cases that differ only in the ion or the ligand, the 2741 changes were off by 67% of their measured mean size, and 92% of the 1754 of a power of ten or more had the right sign. Within one oxidation state, the 2708 changes were off by 67% of their measured mean size, and 92% of the 1736 of a power of ten or more had the right sign. The check of ωB97M-V, whose marks were 2 powers of ten, 50% and 85%, was missed."], "members": [{"member": "n = 1", "note": "[Pb(H₂O)₆]²⁺ + C₂H₄NO₂⁻ ⇌ [Pb(C₂H₄NO₂)(H₂O)₃]⁺ + 3 H₂O.", "ωB97M-V": 6.0, "PBE0-D3(BJ)": 5.6, "r²SCAN-D4": 4.9}, {"member": "n = 2", "note": "[Pb(C₂H₄NO₂)(H₂O)₃]⁺ + C₂H₄NO₂⁻ ⇌ [Pb(C₂H₄NO₂)₂] + 3 H₂O.", "ωB97M-V": 2.6, "PBE0-D3(BJ)": 4.0, "r²SCAN-D4": 2.5, "CCSD(T)": 3.8}], "agreement": {"margin": 0.5, "all methods": {"on_each_member's_sign": {"agree": 2, "disagree": 0}, "on_each_pair's_order": {"agree": 1, "disagree": 0}}, "PBE0-D3(BJ) against ωB97M-V": {"on_each_member's_sign": {"agree": 2, "disagree": 0}, "on_each_pair's_order": {"agree": 1, "disagree": 0}, "mean_difference": 0.5, "mean_absolute_difference_as_percent_of_the_mean_size": 20.9, "mean_absolute_difference_in_changes_between_members_as_percent_of_their_mean_size": 52.9}, "r²SCAN-D4 against ωB97M-V": {"on_each_member's_sign": {"agree": 2, "disagree": 0}, "on_each_pair's_order": {"agree": 1, "disagree": 0}, "mean_difference": -0.6, "mean_absolute_difference_as_percent_of_the_mean_size": 14.0, "mean_absolute_difference_in_changes_between_members_as_percent_of_their_mean_size": 29.4}}}, {"quantity": "log₁₀ K of binding, with no outer waters", "methods_and_checks": ["Single points in def2-TZVPD and SMD water, with any CCSD(T) in a local approximation (DLPNO) and near its basis limit, on B3LYP-D4's structures and vibrations of the lowest forms that a learned potential proposed, at 25 °C. Each species' form was chosen by ωB97M-V, allowing for outer waters, and so needn't be its lowest without them, or in another method. Against 553 binding constants that were measured, or follow from measured constants, ωB97M-V's values with no outer waters were 9.3 powers of ten off on average (185% of their mean size), with a mean error of +9.3. The other methods' average misses were: PBE0-D3(BJ) 10.0, r²SCAN-D4 10.1, LC-ωPBE-D3(BJ) 10.4, CCSD(T) 9.1 (on 188). Between like-charged cases that differ only in the ion or the ligand, the 2741 changes were off by 121% of their measured mean size, and 93% of the 1754 of a power of ten or more had the right sign. Within one oxidation state, the 2708 changes were off by 120% of their measured mean size, and 93% of the 1736 of a power of ten or more had the right sign. The check of ωB97M-V, whose marks were 2 powers of ten, 50% and 85%, was missed."], "members": [{"member": "n = 1", "note": "[Pb(H₂O)₆]²⁺ + C₂H₄NO₂⁻ ⇌ [Pb(C₂H₄NO₂)(H₂O)₃]⁺ + 3 H₂O.", "ωB97M-V": 12.2, "PBE0-D3(BJ)": 13.3, "r²SCAN-D4": 12.2, "LC-ωPBE-D3(BJ)": 14.1, "CCSD(T)": 14.3}, {"member": "n = 2", "note": "[Pb(C₂H₄NO₂)(H₂O)₃]⁺ + C₂H₄NO₂⁻ ⇌ [Pb(C₂H₄NO₂)₂] + 3 H₂O.", "ωB97M-V": 10.0, "PBE0-D3(BJ)": 10.9, "r²SCAN-D4": 10.1, "LC-ωPBE-D3(BJ)": 11.6, "CCSD(T)": 11.2}], "agreement": {"margin": 0.5, "all methods": {"on_each_member's_sign": {"agree": 2, "disagree": 0}, "on_each_pair's_order": {"agree": 1, "disagree": 0}}, "PBE0-D3(BJ) against ωB97M-V": {"on_each_member's_sign": {"agree": 2, "disagree": 0}, "on_each_pair's_order": {"agree": 1, "disagree": 0}, "mean_difference": 1.0, "mean_absolute_difference_as_percent_of_the_mean_size": 9.0, "mean_absolute_difference_in_changes_between_members_as_percent_of_their_mean_size": 9.1}, "r²SCAN-D4 against ωB97M-V": {"on_each_member's_sign": {"agree": 2, "disagree": 0}, "on_each_pair's_order": {"agree": 1, "disagree": 0}, "mean_difference": 0.05, "mean_absolute_difference_as_percent_of_the_mean_size": 0.5, "mean_absolute_difference_in_changes_between_members_as_percent_of_their_mean_size": 4.5}, "LC-ωPBE-D3(BJ) against ωB97M-V": {"on_each_member's_sign": {"agree": 2, "disagree": 0}, "on_each_pair's_order": {"agree": 1, "disagree": 0}, "mean_difference": 1.75, "mean_absolute_difference_as_percent_of_the_mean_size": 15.8, "mean_absolute_difference_in_changes_between_members_as_percent_of_their_mean_size": 13.6}, "CCSD(T) against ωB97M-V": {"on_each_member's_sign": {"agree": 2, "disagree": 0}, "on_each_pair's_order": {"agree": 1, "disagree": 0}, "mean_difference": 1.65, "mean_absolute_difference_as_percent_of_the_mean_size": 14.9, "mean_absolute_difference_in_changes_between_members_as_percent_of_their_mean_size": 40.9}}}, {"quantity": "the product's shortest bond from the centre to that ligand, in Å", "methods_and_checks": ["B3LYP-D4 in C-PCM water, with no outer waters. Each species' form was chosen by ωB97M-V, allowing for outer waters, and so needn't be its lowest without them, or in another method."], "members": [{"member": "n = 1", "note": "In [Pb(C₂H₄NO₂)(H₂O)₃]⁺.", "B3LYP-D4": 2.424}, {"member": "n = 2", "note": "In [Pb(C₂H₄NO₂)₂].", "B3LYP-D4": 2.485}]}]}